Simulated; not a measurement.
{"formula": "CsBeCrS3", "space_group": "Cmcm", "property": "Bader charges", "method": {"name": "r²SCAN, with Bader's analysis of the density", "program": "our DFT code", "known_error": "In our tests on over 100 crystals, our DFT code's and VASP's mean charges of an element differed by 0.01 e in the median, and by about 0.3 e at most, in perchlorates, where our DFT code's match a calculation with all the electrons."}, "notes": ["Sites are numbered by element in the order of the structure's list, and are given only where an element's atoms differ by 0.05 e or more.", "A Bader charge is not an oxidation state: in a salt it's usually smaller, and in an alloy it also counts how the atoms share the space.", "Our own script averages the atoms' charges, and gives any maximum of the density on a bond between two like atoms of a non-metal or metalloid to those atoms.", "The remaining notes are on the crystal's structure and ground state.", "r²SCAN can choose the wrong magnetic order, or give one to a crystal that really has none."], "caution": "The crystal's structure or ground state is in some doubt; see the notes after the results.", "structure": {"cell": {"a": 3.611, "b": 15.368, "c": 9.458}, "sites": [["Cs", "4c", 0, 0.2594, 0.25], ["Be", "4c", 0, 0.5333, 0.25], ["Cr", "4a", 0, 0, 0], ["S", "4c", 0, 0.9531, 0.25], ["S", "8f", 0, 0.3997, 0.5593]], "relaxed_in": "r²SCAN", "starting_structure": "a calculated one from the Open Quantum Materials Database"}, "values": {"mean_charges_e": {"Cs": 0.82, "Be": 1.68, "Cr": 1.43, "S": -1.31}, "charges_of_unlike_sites_e": {"S1": -1.37, "S2": -1.28}, "mean_basin_volumes_Å3": {"Cs": 34.7, "Be": 2.0, "Cr": 9.8, "S": 28.2}}, "ground_state": {"method": "r²SCAN", "program": "our DFT code", "energy_above_hull_meV_per_atom": 0, "magnetic_order": "antiferromagnetic"}, "notes_on_the_results": {"notes": ["The remaining notes are on the crystal's structure and ground state.", "Without a U, the gap in r²SCAN of a compound with moments on an open d shell can be several times too narrow."]}, "run_times": {"this_property": ["Our DFT code, r²SCAN single point with Bader charges (12 atoms, 160 k-points, spin-polarised): 25 s on 16 vCPUs (Intel Xeon)."]}}